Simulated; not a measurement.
{"formula": "V4IrGaC2", "space_group": "P-6m2", "property": "Bader charges", "method": {"name": "r²SCAN, with Bader's analysis of the density", "program": "our DFT code", "known_error": "In our tests on over 100 crystals, our DFT code's and VASP's mean charges of an element differed by 0.01 e in the median, and by about 0.3 e at most, in perchlorates, where our DFT code's match a calculation with all the electrons."}, "notes": ["Sites are numbered by element in the order of the structure's list, and are given only where an element's atoms differ by 0.05 e or more.", "A Bader charge is not an oxidation state: in a salt it's usually smaller, and in an alloy it also counts how the atoms share the space.", "Our own script averages the atoms' charges, and gives any maximum of the density on a bond between two like atoms of a non-metal or metalloid to those atoms.", "Electrons between the atoms, as in an electride, count as an atom's unless the density has a maximum there.", "The values leave out spin–orbit coupling."], "values": {"mean_charges_e": {"V": 1.29, "Ir": -1.02, "Ga": -0.62, "C": -1.77}, "charges_of_unlike_sites_e": {"V1": 1.2, "V2": 1.39}, "mean_basin_volumes_Å3": {"V": 8.9, "Ir": 19.2, "Ga": 17.4, "C": 10.2}}, "structure": {"cell": {"a": 2.871, "c": 12.934}, "sites": [["V", "2g", 0, 0, 0.3361], ["V", "2h", "1/3", "2/3", 0.1628], ["Ir", "1a", 0, 0, 0], ["Ga", "1d", "1/3", "2/3", 0.5], ["C", "2i", "2/3", "1/3", 0.2499]], "relaxed_in": "r²SCAN", "starting_structure": "a calculated one, made by putting other elements into a structure from the Materials Project or the Crystallography Open Database and relaxing it with the learned potential PET-OMat"}, "ground_state": {"method": "r²SCAN", "program": "our DFT code", "energy_above_hull_meV_per_atom": 1, "magnetic_order": "none"}, "run_times": {"this_property": ["Our DFT code, r²SCAN single point with Bader charges (8 atoms, 1,156 k-points): 21 s on 4 vCPUs (AMD EPYC)."]}}